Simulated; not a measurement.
{"formula": "MnFeGe", "space_group": "P6_3/mmc", "property": "plasma frequency and Fermi velocity", "method": {"name": "r²SCAN", "program": "The DFT code and BoltzTraP2 26.3.1", "known_error": "In our tests on 28 metals, its plasma frequencies missed the measured ones by 13% in the median and were mostly too high, most of all in the magnets Fe and FeSn, at 1.7 and 2.6 times the measured."}, "notes": ["BoltzTraP2 interpolated the bands from 1344 irreducible k-points. The sums over the Fermi surface are at 300 K, without spin–orbit coupling. The plasma frequency is Drude's, unscreened. All electrons are taken to have one mean free path λ, which isn't calculated. Correlations that make electrons heavier are left out.", "These are the figures of the magnetic order that is given, and can change much with that order.", "The remaining notes are on the crystal's structure and ground state.", "A crystal with this formula and space group has been made, but this one began from another, predicted structure, and needn't have the same arrangement of atoms.", "r²SCAN puts the magnetic metals Cr, Fe and Co too low in energy beside many of their compounds, so one that has been made can seem unstable, most of all where that element is among its competing phases.", "r²SCAN can give a metal moments that are too large, or that the real one lacks, and can choose the wrong order.", "r²SCAN's large moments on Mn made several metals' volumes over 5% too large in our tests."], "caution": "The crystal's structure or ground state is in some doubt; see the notes after the results.", "values": {"plasma_frequency_eV": 5.19, "rms_fermi_velocity_1e5_m_per_s": 5.35, "resistivity_times_mean_free_path_1e-16_ohm_m2": 11.2, "lowest_plasma_frequency_eV": 4.98, "highest_plasma_frequency_eV": 5.3, "resistivity_times_mean_free_path_along_best_axis_1e-16_ohm_m2": 10.6, "resistivity_times_mean_free_path_along_worst_axis_1e-16_ohm_m2": 11.5, "spin_polarisation_of_current_percent": 50}, "structure": {"cell": {"a": 4.238, "c": 5.076}, "sites": [["Mn", "2c", "1/3", "2/3", 0.25], ["Fe", "2a", 0, 0, 0], ["Ge", "2d", "1/3", "2/3", 0.75]], "relaxed_in": "r²SCAN", "starting_structure": "a calculated one from the Open Quantum Materials Database"}, "ground_state": {"method": "r²SCAN", "program": "dft", "energy_above_hull_meV_per_atom": 84, "magnetic_order": "ferromagnetic"}, "notes_on_the_results": {"notes": ["The plasma frequency is 5.30 eV in the ab plane and 4.98 along c, with a root mean square of 5.19.", "The resistivity times λ is 11.5 × 10⁻¹⁶ Ω m² in the ab plane and 10.6 along c, with a harmonic mean of 11.2.", "The mean plasma frequency is 4.50 eV for the majority spin and 2.59 eV for the minority spin, which add in squares. In these sums the two spins have 0.15 and 0.32 states per eV and atom, with root-mean-square velocities of 8.16 and 3.24 × 10⁵ m/s. With one relaxation time, the current's spin polarisation is 50%, in favour of the majority spin.", "The remaining notes are on the crystal's structure and ground state.", "The crystal lies 84 meV per atom above another structure of this formula, one built by analogy with a form of MnNiGe, in space group Pnma."]}, "run_times": {"this_property": ["r²SCAN single point with band energies (6 atoms, 1,440 k-points, bands at 80 k-points, spin-polarised): 20 s on 4 vCPUs (Intel Xeon).", "r²SCAN single point with band energies, 7 runs (6 atoms, 1,440 k-points, spin-polarised): from 12 s (bands at 210 k-points) to 28 s (bands at 320 k-points) on 16 vCPUs (Intel Xeon), summing to 2.2 min.", "BoltzTraP2, band interpolation and Boltzmann transport, 4 runs (6 atoms, 9 bands): from 15 s (80 irreducible k-points) to 29 s (1,344 irreducible k-points) on 4 vCPUs, summing to 85 s.", "Together these used 42 vCPU-minutes."]}}